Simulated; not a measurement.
{"formula": "K2Ga2As2O7", "space_group": "Imm2", "property": "orbital make-up of the electronic states", "method": {"name": "r²SCAN, with Löwdin's projections of the states", "program": "our DFT code", "known_error": "In our tests on 61 crystals, our DFT code and VASP agreed within 0.05 eV on a centre and 1 point on a share nine times in ten, but another choice of orbitals often changes a share by 10 to 60% of itself, and typically moves a centre by 0.1 eV, or by 0.3 for an early metal's d and 0.7 for a metal's p."}, "notes": ["Our DFT code projects the states on free atoms' orbitals, made orthogonal by Löwdin's method, and our own script averages over energy, so counts and shares are approximate.", "A shell's centre is the mean energy of the middle 80% of its filled states, over all its element's atoms, and its marks are the means around their 10% and 90% points. Its count includes its share of the bonds, so a formally empty shell has one too.", "What a shell has below the lowest energy that is counted, as in the 2s bands of N, O and F, is left out, so its count can be short.", "Energies are from the valence-band top, and states are counted down to −12 eV, or −17 for K 3p, Ga 4s and As 4s. A shell may have gaps between its marks, so its centre is a mean and needn't be a level. Weight in a distant band can pull a mark far out, and the centre too.", "The shares of the highest filled and the lowest empty state are means over any states that are degenerate with them. Those within 0.3 eV can differ, since a flatter band nearby can outweigh that state.", "The rest of the states lies in shells that aren't named, such as most elements' outer s, or in no orbital, as between the atoms. Most metals' empty p shells aren't projected on, so their neighbours' counts and shares take in part of that weight.", "The remaining notes are on the crystal's structure and ground state.", "The gap in r²SCAN is typically 20 to 30% too narrow, by our tests."], "values": {"filled_shells": {"K 3p": {"electrons_per_atom": 6.0, "centre_eV": -12.45, "lower_mark_eV": -12.6, "upper_mark_eV": -12.3}, "Ga 4s": {"electrons_per_atom": 0.5, "centre_eV": -6.24, "lower_mark_eV": -9.0, "upper_mark_eV": -4.1}, "Ga 4p": {"electrons_per_atom": 0.8, "centre_eV": -3.87, "lower_mark_eV": -6.2, "upper_mark_eV": -2.1}, "As 4s": {"electrons_per_atom": 1.3, "centre_eV": -6.97, "lower_mark_eV": -9.8, "upper_mark_eV": -0.4}, "As 4p": {"electrons_per_atom": 1.8, "centre_eV": -3.68, "lower_mark_eV": -5.7, "upper_mark_eV": -0.4}, "O 2p": {"electrons_per_atom": 5.0, "centre_eV": -2.84, "lower_mark_eV": -6.0, "upper_mark_eV": -1.0}}, "shares_within_0.3_eV_of_the_valence_band_top_percent": {"O 2p": 59, "As 4p": 20, "As 4s": 17, "Ga 4p": 1, "the rest": 4}, "shares_within_0.3_eV_of_the_conduction_band_bottom_percent": {"As 4p": 33, "O 2p": 17, "Ga 4s": 9, "Ga 4p": 3, "the rest": 38}, "shares_of_the_highest_filled_state_percent": {"O 2p": 59, "As 4p": 20, "As 4s": 17, "Ga 4p": 1, "the rest": 3}, "shares_of_the_lowest_empty_state_percent": {"As 4p": 38, "O 2p": 17, "Ga 4s": 6, "Ga 4p": 1, "the rest": 38}}, "structure": {"cell": {"a": 5.494, "b": 9.466, "c": 8.992}, "sites": [["K", "2a", 0, 0, 0], ["K", "2b", 0, 0.5, 0.1818], ["Ga", "4d", 0, 0.1698, 0.3979], ["As", "4d", 0, 0.2842, 0.7324], ["O", "2a", 0, 0, 0.3046], ["O", "4d", 0, 0.1474, 0.6004], ["O", "8e", 0.2406, 0.2156, 0.8436]], "relaxed_in": "r²SCAN", "starting_structure": "a calculated one, made by putting other elements into a structure from the Materials Project or the Crystallography Open Database and relaxing it with the learned potential PET-OMat"}, "ground_state": {"method": "r²SCAN", "program": "our DFT code", "energy_above_hull_meV_per_atom": 23, "magnetic_order": "none"}, "notes_on_the_results": {"notes": ["The highest energy at which K 3p holds most of the states is −12.27 eV, and the next band begins 2.50 eV above that.", "The remaining notes are on the crystal's structure and ground state.", "The crystal lies 23 meV per atom above another structure of this formula, one built by analogy with a form of K₂Ga₂Sb₂O₇, in space group P-3m1."]}, "run_times": {"this_property": ["Our DFT code, r²SCAN single point with density of states (13 atoms, 6×6×6 k-mesh, 12×12×12 k-mesh for the density of states): 87 s on 16 vCPUs (Intel Xeon)."]}}